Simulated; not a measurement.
{"material": "amorphous SiO₂/largely crystalline HfO₂ with an oxide layer of 50% Ba and 50% P", "family": "dipole layers between amorphous silica and largely crystalline hafnia", "design": {"dopant": "P", "codopant": "Ba", "share": 50}, "added_cations_1e14_per_cm2": {"Ba": 3.63, "P": 3.63}, "method": "Learned potentials made this structure. NEP89 quenched the two films, and PET-MAD relaxed them, and then, with every mass set to 25 u, melted the middle of the stack at 5000 K, held it at 3200 K for 4.5 ps, cooled it to 1400 K in 9 ps and then to 100 K, and relaxed it. r²SCAN at 500 eV (PAW, Γ point, dipole correction) then relaxed it for up to 12 steps, towards 0.12 eV/Å. Atoms tagged 0 stayed where the potentials put them, and those tagged 2 moved as one body. The undoped stacks' and crystalline oxides' values were calculated beforehand in the DFT code, with the same PAW files. A threshold shift is the vacuum step of a blank, which is the same stack with a layer of HfO₂, less this stack's. In trials with P alone, no chain of bonds joined the silica to the hafnia in 3 of 16 cells. The shift of such a cell is that of two separate faces with the oxide between them, and not of a bonded gate stack.", "check_against_measurements": "This method missed its check: for six elements, differences between mean shifts were 0.32 V off, where 0.25 was allowed and predicting no change gives 0.44. That supports a large change's direction, and not its size. The other quantities are unchecked. No measured shift was compared for Ba. No measured shift was compared for P.", "limits": "There is no silicon channel, gate metal or fixed charge, and the layer was put at the interface by hand. The potentials have no explicit long-range electrostatics. PET-MAD's energies favour large dipoles more than r²SCAN's do, so it probably exaggerates differences between layers. The slab's free faces can set its gap. The melt's height is fixed by an assumed volume for each oxide, which the added thickness mostly repeats.", "note": "This is one small glass. Its step scatters from glass to glass by 0.6 to 1.2 V, depending on the layer, so only the mean of many is a prediction. A state's shares are as the DFT code divides it among the atoms, and another division would give other shares.", "zero_of_the_shifts": "The blank only adds HfO₂ to HfO₂, which should shift nothing, yet its vacuum step lies 0.26 ± 0.05 V from that of the stack with no layer, for an unknown cause. So the zero of these shifts is unsure by about that much, and those from the blank were mostly more negative than the measured ones.", "threshold_shift_of_all_cells_V": {"mean": -0.84, "standard_error": 0.082, "cells": 128, "mean_from_the_stack_with_no_layer": -0.575}, "r2SCAN": {"vacuum_step_hafnia_less_silica_eV": -0.613, "slab_gap_eV": 3.867, "highest_filled_state_shares": {"O": 0.96, "Si": 0.0, "Hf": 0.01, "P": 0.02, "Ba": 0.01}, "lowest_empty_state_shares": {"O": 0.43, "Si": 0.0, "Hf": 0.56, "P": 0.0, "Ba": 0.01}, "threshold_shift_V": -0.98, "largest_force_left_eV_per_angstrom": 0.11, "dopants": {"Ba": {"effective_coordination_number": 6.01, "oxygen_bond_angstrom": 2.728, "share_of_its_oxygens_on_Si": 0.13, "share_of_its_oxygens_on_Hf": 0.65}, "P": {"effective_coordination_number": 3.94, "oxygen_bond_angstrom": 1.542, "share_of_its_oxygens_on_Si": 0.06, "share_of_its_oxygens_on_Hf": 0.62}}, "Si_O_Si_bridges": 48, "oxygens_on_one_Si": 1, "O_O_bonds": 0}, "structure_from_the_learned_potentials": {"cell_angstrom": [10.5, 10.5, 30.0], "elements": "O O O Si O O Si O O Si Si Si O O Si Si O Si O Si O Si Si Si O O Si O Si O O O Si Si O O Si O O Si O O Si O O O O O O O O O O Si O Si Si O O Si O O O O O O O O Si O O O O O O O Hf Hf Hf Hf Hf Hf O Hf O Hf O O O O Hf O Hf O O O Hf O O Hf O O O O O O Hf Hf O O O O Hf Hf O O O O O O O O O O Hf O O O O O Hf Hf Hf Hf O Hf O Hf O O O O O Hf O O P O O O P O O O O P O Ba Ba Ba O O O P Ba O", "tags": "1001000010000011101111011111001000101000010000101111001100011000011101012112222121111112122211222211221111112121212121112122212122112222121212211111111111111111111111", "positions_angstrom": [[1.203, 10.142, 12.685], [1.394, 6.51, 7.464], [8.62, 4.161, 5.207], [0.529, 6.448, 11.028], [8.257, 10.079, 8.747], [5.277, 7.773, 5.679], [3.845, 8.242, 6.247], [9.301, 0.424, 6.645], [4.942, 8.324, 10.227], [4.896, 7.31, 8.957], [1.675, 0.043, 8.833], [8.517, 4.153, 8.335], [9.757, 8.275, 7.378], [2.667, 0.768, 7.796], [8.416, 9.973, 10.38], [7.025, 2.267, 11.093], [5.676, 2.231, 12.03], [6.628, 7.547, 6.533], [4.362, 5.909, 9.654], [2.533, 0.039, 11.901], [4.045, 2.173, 9.948], [7.543, 7.825, 12.084], [4.367, 3.67, 6.25], [4.663, 8.231, 11.832], [9.827, 9.763, 11.169], [10.001, 5.294, 11.576], [8.435, 4.978, 11.258], [0.649, 7.604, 12.158], [2.022, 5.938, 6.082], [6.277, 7.185, 8.1], [7.601, 8.596, 10.667], [3.202, 4.806, 6.115], [3.911, 0.792, 6.785], [8.727, 9.536, 7.296], [6.527, 2.622, 9.581], [3.847, 7.892, 7.851], [10.408, 9.03, 12.625], [3.892, 2.138, 5.827], [4.679, 3.568, 7.839], [0.535, 7.675, 8.185], [0.061, 2.708, 6.376], [7.963, 3.471, 11.72], [7.195, 4.681, 5.877], [7.486, 8.92, 6.465], [1.434, 8.998, 8.429], [0.747, 5.16, 5.365], [8.75, 8.398, 13.009], [3.81, 9.864, 6.004], [0.047, 7.068, 9.618], [7.745, 0.823, 11.047], [6.063, 8.233, 12.686], [3.1, 1.546, 12.293], [7.202, 4.192, 7.415], [10.064, 4.243, 6.027], [7.572, 6.2, 11.886], [3.553, 5.601, 11.043], [5.148, 2.332, 8.768], [7.341, 6.294, 5.816], [0.371, 0.977, 8.632], [4.14, 2.527, 11.523], [2.267, 0.041, 10.314], [2.702, 7.331, 5.492], [9.688, 4.899, 7.478], [8.979, 2.593, 8.452], [5.714, 4.137, 5.399], [1.953, 5.701, 10.848], [3.841, 4.133, 11.693], [8.254, 4.978, 9.666], [9.943, 1.676, 7.5], [3.944, 6.776, 12.121], [5.21, 1.019, 7.781], [3.731, 9.47, 12.258], [9.963, 0.775, 24.793], [6.899, 9.662, 18.255], [6.34, 7.4, 20.071], [1.214, 3.168, 22.777], [2.966, 4.585, 23.258], [1.214, 1.922, 24.365], [8.22, 7.167, 24.368], [2.363, 5.658, 19.157], [6.466, 4.586, 23.258], [8.114, 2.733, 20.547], [9.926, 9.469, 21.176], [8.149, 8.823, 20.339], [2.295, 8.581, 15.723], [4.753, 0.427, 20.79], [8.715, 6.915, 19.996], [8.225, 8.416, 22.785], [0.974, 0.725, 19.73], [1.216, 5.696, 22.978], [9.967, 9.831, 23.271], [1.217, 8.417, 22.785], [1.29, 2.465, 20.562], [0.094, 8.917, 14.393], [9.97, 8.463, 24.747], [2.965, 8.465, 24.741], [8.215, 1.92, 24.363], [2.963, 3.218, 24.733], [3.157, 5.068, 21.214], [9.905, 6.996, 18.364], [9.964, 3.216, 24.738], [4.714, 0.447, 22.974], [8.488, 0.717, 16.542], [9.545, 9.051, 18.702], [3.025, 9.772, 21.181], [0.99, 7.089, 19.752], [4.808, 6.64, 20.944], [3.521, 8.169, 17.581], [4.717, 5.7, 22.97], [2.615, 6.408, 17.368], [6.463, 3.216, 24.729], [3.324, 1.926, 20.954], [2.963, 9.833, 23.267], [6.952, 5.724, 18.856], [2.97, 6.022, 24.786], [6.163, 4.795, 21.187], [8.217, 0.443, 22.979], [10.029, 3.371, 20.906], [2.458, 3.553, 19.28], [4.894, 9.607, 16.67], [2.965, 0.777, 24.789], [8.13, 6.619, 17.534], [1.213, 0.445, 22.98], [4.712, 3.173, 22.774], [6.465, 9.834, 23.266], [4.725, 5.225, 19.27], [6.467, 6.023, 24.785], [5.952, 2.1, 20.487], [8.221, 3.168, 22.777], [8.218, 5.696, 22.974], [9.617, 0.538, 18.02], [4.536, 3.577, 20.519], [4.714, 1.923, 24.359], [4.718, 7.169, 24.364], [9.966, 6.021, 24.79], [9.967, 4.583, 23.262], [7.866, 4.018, 19.13], [1.217, 7.168, 24.369], [3.552, 7.43, 19.623], [6.468, 8.465, 24.738], [2.103, 9.266, 18.409], [4.716, 8.422, 22.782], [6.463, 0.776, 24.787], [1.31, 9.163, 20.25], [0.597, 10.313, 16.457], [0.388, 5.036, 18.164], [5.668, 10.413, 17.764], [4.562, 10.333, 18.909], [0.047, 7.797, 16.518], [0.098, 2.487, 17.977], [0.79, 8.95, 15.782], [9.603, 4.065, 16.218], [6.459, 9.875, 21.182], [5.734, 1.366, 17.345], [6.695, 6.046, 14.998], [0.263, 3.804, 17.137], [8.559, 1.08, 19.65], [2.135, 5.799, 14.886], [7.365, 2.878, 15.854], [7.585, 8.416, 15.711], [4.416, 5.003, 15.348], [1.595, 3.676, 16.385], [5.189, 7.04, 16.749], [5.593, 5.725, 15.99], [2.675, 1.37, 17.326], [6.176, 4.801, 17.123]]}, "structure_after_r2SCAN": {"cell_angstrom": [10.5, 10.5, 30.0], "elements": "O O O Si O O Si O O Si Si Si O O Si Si O Si O Si O Si Si Si O O Si O Si O O O Si Si O O Si O O Si O O Si O O O O O O O O O O Si O Si Si O O Si O O O O O O O O Si O O O O O O O Hf Hf Hf Hf Hf Hf O Hf O Hf O O O O Hf O Hf O O O Hf O O Hf O O O O O O Hf Hf O O O O Hf Hf O O O O O O O O O O Hf O O O O O Hf Hf Hf Hf O Hf O Hf O O O O O Hf O O P O O O P O O O O P O Ba Ba Ba O O O P Ba O", "tags": "1001000010000011101111011111001000101000010000101111001100011000011101012112222121111112122211222211221111112121212121112122212122112222121212211111111111111111111111", "positions_angstrom": [[1.215, 10.093, 12.617], [1.394, 6.51, 7.464], [8.62, 4.161, 5.207], [0.501, 6.468, 11.04], [8.257, 10.079, 8.747], [5.277, 7.773, 5.679], [3.845, 8.242, 6.247], [9.301, 0.424, 6.645], [4.936, 8.359, 10.188], [4.896, 7.31, 8.957], [1.675, 0.043, 8.833], [8.517, 4.153, 8.335], [9.757, 8.275, 7.378], [2.667, 0.768, 7.796], [8.338, 9.937, 10.366], [6.99, 2.239, 11.092], [5.647, 2.258, 12.041], [6.628, 7.547, 6.533], [4.329, 5.922, 9.639], [2.54, 0.046, 11.884], [4.049, 2.163, 9.942], [7.496, 7.732, 11.981], [4.367, 3.67, 6.25], [4.648, 8.261, 11.792], [9.75, 9.811, 11.16], [9.94, 5.341, 11.613], [8.398, 4.944, 11.256], [0.631, 7.628, 12.171], [2.022, 5.938, 6.082], [6.277, 7.185, 8.1], [7.602, 8.503, 10.562], [3.202, 4.806, 6.115], [3.911, 0.792, 6.785], [8.727, 9.536, 7.296], [6.525, 2.622, 9.578], [3.847, 7.892, 7.851], [10.332, 9.068, 12.559], [3.892, 2.138, 5.827], [4.679, 3.568, 7.839], [0.535, 7.675, 8.185], [0.061, 2.708, 6.376], [7.972, 3.418, 11.696], [7.195, 4.681, 5.877], [7.486, 8.92, 6.465], [1.434, 8.998, 8.429], [0.747, 5.16, 5.365], [8.737, 8.202, 12.864], [3.81, 9.864, 6.004], [0.039, 7.076, 9.619], [7.614, 0.751, 11.053], [6.071, 8.279, 12.592], [3.071, 1.57, 12.285], [7.202, 4.192, 7.415], [10.064, 4.243, 6.027], [7.422, 6.105, 11.822], [3.524, 5.627, 11.041], [5.148, 2.332, 8.768], [7.341, 6.294, 5.816], [0.371, 0.977, 8.632], [4.11, 2.55, 11.511], [2.29, 0.053, 10.295], [2.702, 7.331, 5.492], [9.688, 4.899, 7.478], [8.979, 2.593, 8.452], [5.714, 4.137, 5.399], [1.912, 5.698, 10.868], [3.834, 4.149, 11.647], [8.268, 4.969, 9.663], [9.943, 1.676, 7.5], [3.914, 6.831, 12.06], [5.21, 1.019, 7.781], [3.774, 9.53, 12.239], [9.227, 0.684, 24.442], [6.307, 9.709, 17.993], [5.648, 7.311, 19.678], [0.478, 3.078, 22.426], [2.23, 4.495, 22.907], [0.477, 1.832, 24.013], [7.483, 7.077, 24.017], [1.677, 5.677, 18.836], [5.729, 4.496, 22.906], [7.315, 2.947, 20.162], [9.17, 9.448, 20.848], [7.414, 8.765, 20.022], [1.757, 8.775, 15.57], [4.019, 0.378, 20.442], [8.046, 6.924, 19.631], [7.489, 8.326, 22.434], [0.185, 0.737, 19.428], [0.479, 5.605, 22.626], [9.23, 9.741, 22.92], [0.481, 8.327, 22.433], [0.49, 2.508, 20.196], [-0.312, 9.35, 14.225], [9.233, 8.373, 24.396], [2.229, 8.375, 24.39], [7.479, 1.83, 24.012], [2.227, 3.128, 24.382], [2.452, 5.024, 20.866], [9.224, 7.039, 18.048], [9.228, 3.126, 24.387], [3.978, 0.357, 22.623], [7.877, 0.708, 16.231], [8.861, 9.083, 18.398], [2.301, 9.74, 20.84], [0.302, 7.1, 19.433], [4.149, 6.546, 20.609], [2.924, 8.244, 17.381], [3.98, 5.609, 22.618], [1.982, 6.514, 17.093], [5.726, 3.126, 24.377], [2.556, 1.882, 20.534], [2.227, 9.743, 22.916], [6.135, 5.796, 18.232], [2.234, 5.932, 24.435], [5.479, 4.623, 20.855], [7.481, 0.353, 22.627], [9.268, 3.534, 20.587], [1.704, 3.57, 18.933], [4.395, 9.535, 16.317], [2.228, 0.687, 24.438], [7.528, 6.636, 17.084], [0.476, 0.355, 22.628], [3.976, 3.083, 22.423], [5.728, 9.744, 22.915], [4.021, 5.151, 18.908], [5.73, 5.933, 24.434], [5.187, 2.036, 20.077], [7.484, 3.078, 22.425], [7.481, 5.606, 22.623], [8.914, 0.593, 17.806], [3.792, 3.507, 20.158], [3.977, 1.833, 24.007], [3.982, 7.079, 24.013], [9.229, 5.931, 24.439], [9.23, 4.493, 22.911], [7.058, 4.105, 18.635], [0.48, 7.078, 24.018], [2.885, 7.387, 19.375], [5.731, 8.375, 24.387], [1.459, 9.264, 18.186], [3.98, 8.331, 22.431], [5.726, 0.686, 24.436], [0.566, 9.16, 19.961], [0.02, 10.458, 16.386], [-0.275, 5.112, 17.754], [5.054, 10.382, 17.441], [3.909, 10.199, 18.544], [-0.53, 7.939, 16.202], [-0.612, 2.573, 17.733], [0.266, 9.149, 15.646], [8.968, 4.055, 15.839], [5.705, 9.797, 20.834], [5.055, 1.338, 17.038], [5.895, 6.378, 14.64], [-0.412, 3.821, 16.813], [7.83, 1.292, 19.332], [1.174, 5.921, 14.727], [6.765, 2.793, 15.48], [7.062, 8.571, 15.415], [3.567, 5.471, 14.977], [0.933, 3.658, 16.095], [4.696, 6.966, 16.794], [4.866, 5.887, 15.622], [2.063, 1.477, 17.071], [5.448, 4.726, 16.511]]}, "run_times": ["melt and quench of 2 cells with the learned potential PET-MAD, 64 runs (166 atoms): 2,567 to 7,205 s each on 4 vCPUs (AMD EPYC, Intel Xeon).", "r²SCAN relaxation, 128 runs (166 atoms): 124 to 1,775 s each on 16 vCPUs (AMD EPYC, Intel Xeon).", "HSE06 single point, 4 runs (166 atoms): 391 to 830 s each on 16 vCPUs (AMD EPYC)."]}